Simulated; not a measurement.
{"formula": "C12H8CoN2O6", "space_group": "C2/c", "property": "refractive index and optical absorption", "method": {"name": "r²SCAN+rVV10 by independent particles, moved to HSE06's gap, without excitons, local fields, phonons or spin–orbit coupling", "program": "dft", "known_error": "We have no test on magnets, and in our tests on 54 other crystals with direct gaps over 1.2 eV, it missed the refractive index measured below the gap by 3% on average."}, "notes": ["The onsets share the error of HSE06's gap. In our tests on 44 magnetic insulators of 3d metals, HSE06 missed the measured gap, mostly an edge of absorption, by 0.7 eV on average, and was usually too wide.", "The remaining notes are on the crystal's structure and ground state.", "Without a U, the gap in r²SCAN+rVV10 of a compound with moments on an open d shell can be several times too narrow.", "r²SCAN+rVV10 can choose the wrong magnetic order, or give one to a crystal that really has none."], "caution": "Some of these results are doubtful; see the notes after them.", "values": {"refractive_index_at_long_wavelengths": 1.94, "electronic_permittivity": 3.75, "refractive_index_at_589_nm": 2.11, "refractive_index_at_589_nm_by_polarisation": {"at 27° from a": 1.79, "at 32° from c": 2.2, "along b": 2.32}, "birefringence_at_long_wavelengths": 0.353, "birefringence_at_589_nm": 0.523, "abbe_number": null, "onset_of_direct_absorption_at_1_per_μm_eV": 2.59, "onset_above_band_gap_eV": 0.02, "onset_of_direct_absorption_at_10_per_μm_eV": 2.65, "direct_absorption_at_589_nm_per_μm": 0, "efficiency_of_an_ideal_solar_cell_0.5_μm_thick_by_direct_absorption_percent": 10.7}, "structure": {"cell": {"a": 13.872, "b": 5.447, "c": 15.014, "beta": 95.16}, "sites": [["N", "8f", 0.1619, 0.2509, 0.3695], ["H", "8f", 0.0691, 0.3268, 0.4655], ["H", "8f", 0.1245, 0.0231, 0.0614], ["H", "8f", 0.1752, 0.305, 0.1351], ["H", "8f", 0.2413, 0.3417, 0.7222], ["Co", "4e", 0, 0.4241, 0.25], ["C", "8f", 0.0273, 0.0802, 0.7075], ["C", "8f", 0.1246, 0.2013, 0.4479], ["C", "8f", 0.1574, 0.0054, 0.4994], ["C", "8f", 0.231, 0.147, 0.9724], ["C", "8f", 0.232, 0.1062, 0.3405], ["C", "8f", 0.2328, 0.4097, 0.1093], ["O", "8f", 0.0473, 0.128, 0.1772], ["O", "8f", 0.0473, 0.2834, 0.6751], ["O", "8f", 0.1308, 0.4434, 0.3223]], "relaxed_in": "r²SCAN+rVV10", "starting_structure": "a measured one from the Crystallography Open Database"}, "ground_state": {"method": "r²SCAN+rVV10", "program": "dft", "energy_above_hull_meV_per_atom": 314, "magnetic_order": "antiferromagnetic"}, "notes_on_the_results": {"notes": ["Every transition is moved up by 1.40 eV, which makes the least direct gap 2.57 eV, as in HSE06. That is also its band gap.", "The transition across r²SCAN+rVV10's least direct gap is weak: its Kane energy 2|p|²/m is 0.01 eV, as a mean over polarisations. That is summed over the 2 transitions within about 0.03 eV of the lowest. The first transition at that point whose mean Kane energy is 1 eV or more lies 1.66 eV higher. But absorption is strong just above that gap, so the transition across the least direct gap doesn't describe the edge.", "Some polarisation reaches 1 per μm at 2.57 eV, and at 4.02 eV all of them do, a spread of 1.45 eV. The first polarisation lies at 40° from c and the last at 28° from a, 82° apart.", "Up to 10 eV, the mean ε₂, smoothed by 0.1 eV, has 6 peaks, of which the lowest in energy and the most prominent are 5.1 at 3.1 eV, 3.7 at 4.5 eV, 2.3 at 5.8 eV and 3.1 at 7.2 eV.", "The mean index rises by 0.3613 from 656 to 486 nm, for an Abbe number of 3.1, which doesn't count, since the crystal absorbs at or near those wavelengths.", "Sunlight (AM1.5G) offers 5.4 mA/cm² above the band gap of 2.57 eV, of which a film 500 nm thick on a mirror, with no reflection at its front, absorbs 5.1. With only the radiative loss of a perfect absorber with that gap, a film's efficiency would be 10.7%. That is as uncertain as the absorption near the edge.", "The shift exceeds the gap that it corrects, so the strength of the absorption near the edge is uncertain. Where that absorption is strong, the index is uncertain too, even at long wavelengths. In a magnet one shift for all transitions is crude, and those within an ion's own shell, which colour many such crystals, are missing. Local fields would lower the index and the absorption most for light polarised perpendicular to its layers. In our tests on four layered semiconductors, that index less the one within the layers was 0.2 to 0.6 too high, so a large birefringence may be half the real one, and a small one many times too small or of the wrong sign."]}, "run_times": {"this_property": ["HSE06 single point with band energies (116 atoms, 6 k-points, bands at 3 k-points, spin-polarised): 2.5 min on 32 vCPUs (AMD EPYC).", "r²SCAN+rVV10 single point with independent-particle optics (116 atoms, 48 k-points, 24-point k-mesh for the optics, 533 bands, k·p interpolation between the k-points, spin-polarised): 5.7 min on 16 vCPUs (AMD EPYC).", "r²SCAN+rVV10 single point with independent-particle optics (116 atoms, 48 k-points, 1 k-point for the optics, 157 empty bands, spin-polarised): 11 min on 16 vCPUs (AMD EPYC).", "Together these used 5.7 vCPU-hours."]}}